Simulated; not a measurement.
{"formula": "CoGaV3Se8", "space_group": "R3m", "property": "relaxed structure and formation energy", "method": {"name": "r²SCAN", "program": "dft", "known_error": "On compounds other than oxides and halides in our tests, it missed measured formation enthalpies by 0.06 eV per atom and volumes by 1.6% on average. Its competing phases and elements may have used any of our builds. Put on one zero, their energies agreed within 0.13 meV per atom in nine of ten, but about one magnetic run in fifty ended in another state."}, "notes": ["A learned potential took the relaxation's first steps, and DFT finished it. No distortion of lower symmetry was looked for, except any that an order of spins or orbitals brings, so the crystal may be unstable against one.", "The hull is built from a list of measured and predicted phases of these elements, in the same method. Most of those were relaxed by a learned potential and then loosely by DFT, which in a few left the potential's cell as it was.", "In our tests the cohesive energies of 22 transition metals missed by 0.4 eV per atom on average, and a compound carries its elements' errors in proportion.", "A label such as Se1 counts that element's sites, in the structure's order.", "Our list of phases has no other structure of this formula, so none was compared.", "Its gap is called direct or indirect in the zone of the magnetic cell, which is twice as large as the crystal's primitive cell and folds its bands.", "r²SCAN's large moments can open a gap in a chalcogenide or pnictide of Fe, Co or Ni that is really a metal, as FeSe is, though a real gap may also be over twice as wide.", "r²SCAN can choose the wrong magnetic order, or give one to a crystal that really has none."], "values": {"formation_energy_eV_per_atom": -0.797, "energy_above_hull_meV_per_atom": 0, "cohesive_energy_eV_per_atom": 4.01, "band_gap_eV": 0.66, "gap_is_direct": false, "least_direct_gap_eV": 0.68, "density_g_per_cm3": 5.68, "volume_Å3_per_atom": 20.53, "magnetic_order": "antiferromagnetic", "kind_of_order_is_decided_in_this_method": true, "net_moment_μB_per_formula_unit": 0.0, "dimensions_of_bonding": 3, "is_polar": true, "nearest_neighbours_Å": {"Co–Se": 2.4, "Ga–Se": 2.4, "V–Se": 2.4}, "neighbours": {"Co": "6 Se (3 at 2.40 and 3 at 2.75 Å) and 3 V at 2.91 Å [CoSe₆ octahedron, uneven bonds, angles 73 to 104°]", "Ga": "4 Se (3 at 2.40 and 1 at 2.46 Å) [GaSe₄ tetrahedron, angles 106 to 113°]", "V": "6 Se at 2.40 to 2.68 Å, 1 Co at 2.91 Å and 2 V at 3.12 Å [VSe₆ octahedron, uneven bonds, angles 75 to 104°]", "Se1": "1 Ga at 2.46 Å and 3 V at 2.67 Å", "Se2": "3 V at 2.44 Å", "Se3": "1 Ga at 2.40 Å, 2 V at 2.68 Å and 1 Co at 2.75 Å", "Se4": "1 Co at 2.40 Å and 2 V at 2.40 Å"}, "lowest_mixture_of_other_formulas": [{"formula": "V5Se8", "space_group": "C2/m", "share_of_atoms": 0.6, "formation_energy_eV_per_atom": -0.98, "structure_is_from": "the Materials Project"}, {"formula": "CoSe2", "space_group": "Pnnm", "share_of_atoms": 0.162, "formation_energy_eV_per_atom": -0.335, "structure_is_from": "the Materials Project"}, {"formula": "CoGa2Se4", "space_group": "I-4", "share_of_atoms": 0.162, "formation_energy_eV_per_atom": -0.609, "structure_is_by_analogy": true}, {"formula": "Ga2Se3", "space_group": "Cc", "share_of_atoms": 0.077, "formation_energy_eV_per_atom": -0.704, "structure_is_from": "the Materials Project"}], "energy_above_that_mixture_meV_per_atom": -2}, "structure": {"cell": {"a": 7.258, "c": 17.55}, "sites": [["Co", "3a", 0, 0, 0], ["Ga", "3a", 0, 0, 0.4107], ["V", "9b", 0.1431, 0.8569, 0.8694], ["Se", "3a", 0, 0, 0.2708], ["Se", "3a", 0, 0, 0.7756], ["Se", "9b", 0.1492, 0.8508, 0.1143], ["Se", "9b", 0.1597, 0.8403, 0.6103]], "relaxed_in": "r²SCAN", "before_relaxation": {"source": "a calculated one, made by putting other elements into a structure from the Materials Project or the Crystallography Open Database and relaxing it with the learned potential PET-OMat", "space_group": "R3m", "cell": {"a": 7.16, "c": 17.628}, "sites": [["Co", "3a", 0, 0, 0], ["Ga", "3a", 0, 0, 0.3912], ["V", "9b", 0.1359, 0.8641, 0.8585], ["Se", "3a", 0, 0, 0.254], ["Se", "3a", 0, 0, 0.7606], ["Se", "9b", 0.1467, 0.8533, 0.1027], ["Se", "9b", 0.1609, 0.8391, 0.6034]]}}, "notes_on_the_results": {"notes": ["Through its 6 Se, Co shares edges with 6 V, and corners with 3 Ga. Through its 4 Se, Ga shares corners with 3 Co and 9 V. Through its 6 Se, V shares edges with 2 Co and 4 V, and corners with 3 Ga.", "The formation energy is relative to ferromagnetic fcc Co (lower in r²SCAN than its usual form), α-Ga, bcc V and trigonal Se."]}, "run_times": {"relaxation_and_ground_state": ["r²SCAN single point, 15 runs: from 10 s (13 atoms, 50 k-points, light settings) to 50 s (13 atoms, 5×5×5 k-mesh, spin-polarised, light settings) on 4 vCPUs (AMD EPYC), summing to 7.8 min.", "r²SCAN single point, 13 runs (spin-polarised): from 14 s (13 atoms, 5×5×5 k-mesh, light settings) to 38 s (26 atoms, 32 k-points, light settings) on 16 vCPUs (AMD EPYC), summing to 5.0 min.", "r²SCAN relaxation, 3 runs (13 atoms, spin-polarised): from 21 s (4×4×4 k-mesh, 7 steps) to 45 s (5×5×5 k-mesh, 8 steps) on 16 vCPUs (AMD EPYC), summing to 99 s.", "r²SCAN single point, 2 runs (13 atoms, 50 k-points, spin-polarised, light settings): 44 s to 8.0 min each on 4 vCPUs (AMD EPYC).", "r²SCAN single point (26 atoms, 32 k-points, spin-polarised, light settings): 54 s on 16 vCPUs (AMD EPYC).", "r²SCAN relaxation (26 atoms, 32 k-points, spin-polarised, 9 steps): 5.1 min on 16 vCPUs (AMD EPYC).", "r²SCAN single point (13 atoms, 50 k-points, spin-polarised): 16 s on 4 vCPUs (AMD EPYC 9R45).", "r²SCAN relaxation, 2 runs (13 atoms, spin-polarised): 68 s (5×5×5 k-mesh, 3 steps) and 3.2 min (4×4×4 k-mesh, 8 steps) on 4 vCPUs.", "r²SCAN single point with band energies, 2 runs (26 atoms, 108 k-points, spin-polarised): 50 s (bands at 22 k-points) and 65 s (bands at 36 k-points) on 16 vCPUs (AMD EPYC).", "Together these used 5.3 vCPU-hours."]}}